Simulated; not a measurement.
{"formula": "Pd4Cu3Ge2", "space_group": "C2/m", "property": "optical response and colour of a metal", "method": {"name": "r²SCAN", "program": "dft", "known_error": "In our tests on 21 metals, its reflectance near 633 nm missed the measured one by 4 percentage points in the median, but by 19 to 28 in copper, TiN and AuAl₂, and in an earlier test by 38 in VN."}, "notes": ["The spectrum is that of independent particles, without local fields or spin–orbit coupling. The free electrons' damping isn't calculated, but taken as 0.1 eV. The transitions between bands are smeared by 0.1 eV, and their lifetimes, which would smooth peaks and dips, are left out.", "A reflectance is a flat surface's at normal incidence, and the colour is that of its mirror reflection in daylight. They and ε are means over polarisations. The film is free-standing and has that mean ε, and the sunlight is AM1.5G. The sphere is far smaller than the wavelength, and a value for a range is a mean over photon energy.", "r²SCAN puts the filled d bands of Cu too high, so any transitions from them begin too low, in a true metal by some tenths of an eV.", "The lowest plasmon is taken as the first energy at which ε₁ rises through zero with an ε₂ under 2, or under 5 if that zero is sharp. The strongest peak of energy loss can lie far higher. Over 8 eV ε₁ often grazes zero, so the plasmon can be many eV wide, and another zero could have counted. Its energy hasn't been tested against measurement."], "values": {"unscreened_plasma_energy_of_free_electrons_eV": 6.05, "least_unscreened_plasma_energy_over_polarisations_eV": 4.42, "polarisation_of_plasmon_and_onset": "in the direction in which the crystal conducts best", "lowest_plasmon_eV": 13.78, "interband_onset_eV": null, "reflectance_percent": {"450 nm": 45, "550 nm": 51, "633 nm": 61, "650 nm": 63}, "permittivity_at_633_nm": {"ε1": -7.1, "ε2": 11}, "interband_ε2": {"0.5 eV": 56, "0.75 eV": 46, "1 eV": 30, "1.25 eV": 20, "1.5 eV": 16, "2 eV": 9.9, "3 eV": 8.9, "5 eV": 6.9}, "plasmonic_quality_−ε1/ε2_at_633_nm": 0.68, "colour_CIELAB": {"L*": 77, "a*": 5, "b*": 8, "C*": 9}, "sunlight_absorbed_by_an_opaque_piece_percent": 34, "daylight_through_a_10_nm_film_percent": 39, "width_of_hyperbolic_range_eV": 0.0, "absorption_of_a_small_sphere_in_water_um2_per_um3": {"400 to 700 nm": 24, "700 to 1350 nm": 4.4}, "mean_interband_ε2_from_800_to_2500_nm": 32}, "structure": {"cell": {"a": 7.848, "b": 3.96, "c": 8.025, "beta": 98.76}, "sites": [["Pd", "4i", 0.0057, 0, 0.3246], ["Pd", "4i", 0.3252, 0, 0.1159], ["Cu", "2a", 0, 0, 0], ["Cu", "4i", 0.339, 0, 0.4658], ["Ge", "4i", 0.3306, 0, 0.775]], "relaxed_in": "r²SCAN", "starting_structure": "a calculated one from the Alexandria database"}, "ground_state": {"method": "r²SCAN", "program": "dft", "energy_above_hull_meV_per_atom": 77, "magnetic_order": "none"}, "notes_on_the_results": {"notes": ["The free electrons' plasma energy is 6.05 eV (7.3 at 8° from a, 6.1 along b and 4.4 nearly perpendicular to the ab plane). The plasmon is given for light polarised in the direction in which the crystal conducts best. That polarisation's ε₁ first rises through zero at 3.51 eV, but with an ε₂ of 8.2 that is too damped to count as a plasmon. The lowest zero that is sharp, or has little loss, is the plasmon at 13.78 eV.", "For light polarised in the direction in which the crystal conducts best, the ε₂ of the transitions between bands is already over 1 at 0.3 eV, the lowest energy that is looked at, so no onset is given. A clear window, in which it stays under 1 just above the plasmon, is looked for only where the plasmon lies under 5 eV.", "At 633 nm, by axis, ε is −9.5 + 10i at 22° from a, −7.1 + 9.7i along b and −4.7 + 12i at 31° from c. Depending on the polarisation, the reflectance runs from 55 to 67%, a contrast of 12 points.", "The absorption of a small sphere of it in water has no strong, clear peak between 0.5 and 5 eV, but rises to 58 μm² per μm³ by 5 eV. The sphere's plasmon needs ε₁ near −3.5 and a small ε₂.", "From 2.88 eV to 7.03 eV, ε₁ is negative for one polarisation and positive for another, and that is the widest of several such stretches. But to count as hyperbolic it has to be larger in size than ε₂ in both, and no such range is 0.05 eV wide. Within that stretch it comes nearest at 3.25 eV, where ε is −1.4 + 8.4i at 38° from a and 1.3 + 8.4i at 46° from c."]}, "run_times": {"this_property": ["r²SCAN single point with independent-particle optics (9 atoms, 540 k-points, 270-point k-mesh for the optics, 139 bands, k·p interpolation between the k-points): 2.4 min on 4 vCPUs (AMD EPYC)."]}}